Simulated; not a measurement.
{"formula": "Ba2SrCu3F14", "space_group": "C2/c", "property": "refractive index and optical absorption", "method": {"name": "r²SCAN by independent particles, moved to HSE06's gap, without excitons, local fields, phonons or spin–orbit coupling", "program": "dft", "known_error": "We have no test on magnets, and in our tests on 54 other crystals with direct gaps over 1.2 eV, it missed the refractive index measured below the gap by 3% on average."}, "notes": ["HSE06 can hold up moments and open a false gap in a compound of more than divalent copper that is really a metal.", "The onsets share the error of HSE06's gap. In our tests on 44 magnetic insulators of 3d metals, HSE06 missed the measured gap, mostly an edge of absorption, by 0.7 eV on average, and was usually too wide.", "The remaining notes are on the crystal's structure and ground state.", "r²SCAN can choose the wrong magnetic order, or give one to a crystal that really has none."], "caution": "Some of these results are doubtful; see the notes after them.", "values": {"refractive_index_at_long_wavelengths": 1.88, "electronic_permittivity": 3.58, "refractive_index_at_589_nm": 0.76, "refractive_index_at_589_nm_by_polarisation": {"along b": 0.27, "at 39° from c": 0.32, "at 42° from a": 1.69}, "birefringence_at_long_wavelengths": 0.404, "birefringence_at_589_nm": 1.416, "abbe_number": null, "onset_of_direct_absorption_at_1_per_μm_eV": 1.97, "onset_above_band_gap_eV": 0.01, "onset_of_direct_absorption_at_10_per_μm_eV": 1.97, "direct_absorption_at_589_nm_per_μm": null, "efficiency_of_an_ideal_solar_cell_0.5_μm_thick_by_direct_absorption_percent": 16.0}, "structure": {"cell": {"a": 13.675, "b": 5.336, "c": 14.894, "beta": 92.94}, "sites": [["Ba", "8f", 0.1956, 0.4558, 0.1152], ["Sr", "4e", 0, 0.9269, 0.25], ["Cu", "4a", 0, 0, 0], ["Cu", "8f", 0.1189, 0.4815, 0.3784], ["F", "8f", 0.0118, 0.469, 0.6612], ["F", "8f", 0.067, 0.0473, 0.1108], ["F", "8f", 0.0789, 0.2961, 0.4804], ["F", "8f", 0.1121, 0.2167, 0.9476], ["F", "8f", 0.1381, 0.1935, 0.3056], ["F", "8f", 0.164, 0.317, 0.7819], ["F", "8f", 0.2468, 0.4533, 0.4286]], "relaxed_in": "r²SCAN", "starting_structure": "a guess, made by putting other elements into another crystal's structure, and relaxing or resizing it with learned potentials"}, "ground_state": {"method": "r²SCAN", "program": "dft", "energy_above_hull_meV_per_atom": 0, "magnetic_order": "antiferromagnetic"}, "notes_on_the_results": {"notes": ["Every transition is moved up by 1.47 eV, which makes the least direct gap 1.97 eV, as in HSE06. That is also its band gap, to within 0.02 eV.", "The transition across r²SCAN's least direct gap is weak: its Kane energy 2|p|²/m is 0.09 eV, as a mean over polarisations. Several states lie at each end, and the Kane energy is summed over those at one end. No transition at that point up to 3.0 eV higher has a mean Kane energy of 1 eV. But absorption is strong just above that gap, so the transition across the least direct gap doesn't describe the edge.", "Some polarisation reaches 1 per μm at 1.97 eV, but from 2.52 to 2.93 eV none does, and only at 3.60 eV do they all. The first polarisation lies nearly perpendicular to the ac plane and the last at 29° from a, 90° apart. In between, the strongest absorption falls back to 0.00 per μm, at 2.63 eV.", "Up to 9 eV, the mean ε₂, smoothed by 0.1 eV, has peaks of 9.2 at 2.0 eV, 1.3 at 3.2 eV, 1.8 at 5.0 eV and 1.8 at 6.5 eV.", "Light of 589 nm lies above the direct gap, so the index there is the real part of a complex one, which we haven't tested and which can change fast with the wavelength. The mean index doesn't rise from 656 nm to 486, where it is 2.95 and 0.81, so it has no Abbe number.", "The mean indices, the absorption, its onsets and the efficiency are from n and k averaged over the three principal polarisations, whose permittivities are the eigenvalues of the complex tensor. The electronic permittivity is the mean of those eigenvalues in the static limit, and so needn't be the mean index squared. At 589 nm the three polarisations have indices of 0.27, 0.32 and 1.69, and coefficients 4πk/λ of 84, 69 and 0.08 per μm. The onsets that are given for single polarisations are for linear ones, which needn't be these. Where the polarisations differ much, a real film or powder can be far from their mean, depending on its grains' size and orientation. For the first polarisation, ε₁ is negative, and a flat face would reflect 94% of the light, so the coefficient says how fast light dies away inside the crystal, and not how much of a beam is absorbed. For the second polarisation, ε₁ is negative, and a flat face would reflect 90% of the light, so the coefficient says how fast light dies away inside the crystal, and not how much of a beam is absorbed. No mean absorption is given at that wavelength, since at least one polarisation both absorbs and has a negative ε₁, with a reflectance of over 90%, so its coefficient is no fair measure of its absorption. Strong transitions at lower photon energies push at least one polarisation's ε₁ near or below zero there. Local fields and those transitions' lifetimes would move and weaken that resonance, so the values at this wavelength are only rough.", "Sunlight (AM1.5G) offers 15.4 mA/cm² above the band gap of 1.96 eV, of which a film 500 nm thick on a mirror, with no reflection at its front, absorbs 10.5. With only the radiative loss of a perfect absorber with that gap, a film's efficiency would be 16.0%. That is as uncertain as the absorption near the edge.", "At photon energies where a polarisation has a negative ε₁ and an ε₂ under 0.05, it reflects light and hardly absorbs it, so its k counts as zero in the absorption, the onsets and the efficiency. That holds for a uniform film, and for these smeared lines, which have no far tails. Lines with tails could absorb much of that light, and so could a film of very fine grains, unless all three ε₁ are negative. Counting that k would raise the efficiency from 16.0 to 17.8%.", "The shift exceeds the gap that it corrects, so the strength of the absorption near the edge is uncertain. Where that absorption is strong, the index is uncertain too, even at long wavelengths. In a magnet one shift for all transitions is crude, and those within an ion's own shell, which colour many such crystals, are missing.", "The remaining notes are on the crystal's structure and ground state.", "The crystal's relaxation moved far from the starting structure.", "Without a U, the gap in r²SCAN of a compound with moments on an open d shell can be several times too narrow."]}, "run_times": {"this_property": ["HSE06 single point with band energies (80 atoms, 6 k-points, bands at 3 k-points, spin-polarised): 2.6 min on 32 vCPUs (AMD EPYC).", "r²SCAN single point with independent-particle optics (80 atoms, 48 k-points, 663 bands, k·p interpolation between the k-points, spin-polarised): 10 min on 16 vCPUs (AMD EPYC).", "r²SCAN single point with independent-particle optics (80 atoms, 48 k-points, 1 k-point for the optics, 150 empty bands, spin-polarised): 20 min on 16 vCPUs (AMD EPYC).", "Together these used 9.5 vCPU-hours."]}}